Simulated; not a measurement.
{"formula": "Ba6Ge2ON", "space_group": "Fm-3m", "property": "Bader charges", "method": {"name": "r²SCAN+rVV10, with Bader's analysis of the density", "program": "our DFT code", "known_error": "In our tests on over 100 crystals, our DFT code's and VASP's mean charges of an element differed by 0.01 e in the median, and by about 0.3 e at most, in perchlorates, where our DFT code's match a calculation with all the electrons."}, "notes": ["A Bader charge is not an oxidation state: in a salt it's usually smaller, and in an alloy it also counts how the atoms share the space.", "Our own script averages the atoms' charges, and gives any maximum of the density on a bond between two like atoms of a non-metal or metalloid to those atoms.", "Electrons between the atoms, as in an electride, count as an atom's unless the density has a maximum there."], "values": {"mean_charges_e": {"Ba": 1.22, "Ge": -1.96, "O": -1.5, "N": -1.88}, "mean_basin_volumes_Å3": {"Ba": 29.0, "Ge": 52.1, "O": 15.8, "N": 18.0}}, "structure": {"cell": {"a": 10.767}, "sites": [["Ba", "24e", 0.2513, 0, 0], ["Ge", "8c", 0.25, 0.25, 0.25], ["O", "4a", 0, 0, 0], ["N", "4b", 0.5, 0.5, 0.5]], "relaxed_in": "r²SCAN+rVV10", "starting_structure": "a calculated one from the Alexandria database"}, "ground_state": {"method": "r²SCAN+rVV10", "program": "our DFT code", "energy_above_hull_meV_per_atom": 50, "magnetic_order": "none"}, "run_times": {"this_property": ["Our DFT code, r²SCAN+rVV10 single point with Bader charges (10 atoms, 7×7×7 k-mesh): 26 s on 4 vCPUs (Intel Xeon)."]}}